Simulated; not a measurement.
{"formula": "NiIr2O6", "space_group": "P4_2/mnm", "property": "Bader charges", "method": {"name": "r²SCAN+U (U = 2.4 eV on Ni), with Bader's analysis of the density", "program": "our DFT code", "known_error": "In our tests on over 100 crystals, our DFT code's and VASP's mean charges of an element differed by 0.01 e in the median, and by about 0.3 e at most, in perchlorates, where our DFT code's match a calculation with all the electrons."}, "notes": ["A Bader charge is not an oxidation state: in a salt it's usually smaller, and in an alloy it also counts how the atoms share the space.", "Our own script averages the atoms' charges, and gives any maximum of the density on a bond between two like atoms of a non-metal or metalloid to those atoms.", "Electrons between the atoms, as in an electride, count as an atom's unless the density has a maximum there.", "The values leave out spin–orbit coupling.", "The remaining notes are on the crystal's structure and ground state.", "r²SCAN+U can choose the wrong magnetic order, or give one to a crystal that really has none."], "caution": "The crystal's structure or ground state is in some doubt; see the notes after the results.", "structure": {"cell": {"a": 4.478, "c": 9.306}, "sites": [["Ni", "2a", 0, 0, 0], ["Ir", "4e", 0, 0, 0.3321], ["O", "4f", 0.3109, 0.3109, 0], ["O", "8j", 0.3031, 0.3031, 0.3312]], "relaxed_in": "r²SCAN+U (U = 2.4 eV on Ni)", "starting_structure": "a guess, made by putting other elements into another crystal's structure, and relaxing or resizing it with learned potentials"}, "values": {"mean_charges_e": {"Ni": 1.43, "Ir": 2.06, "O": -0.93}, "mean_basin_volumes_Å3": {"Ni": 8.1, "Ir": 11.4, "O": 10.4}}, "ground_state": {"method": "r²SCAN+U", "program": "our DFT code", "energy_above_hull_meV_per_atom": 0, "magnetic_order": "ferrimagnetic"}, "notes_on_the_results": {"notes": ["The remaining notes are on the crystal's structure and ground state.", "The crystal comes out as a metal with its U, which suits insulators: a U favours moments, and an order of charges or orbitals that would open a gap can be missed.", "Spin–orbit coupling takes the ground state's density of states at the Fermi level from 0.29 to 0.39 per eV per atom."]}, "run_times": {"this_property": ["Our DFT code, r²SCAN+U single point with Bader charges (18 atoms, 512 k-points, spin-polarised): 65 s on 16 vCPUs (AMD EPYC)."]}}